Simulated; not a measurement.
{"formula": "MgCdTe2", "space_group": "R3m", "property": "barrier to an ion's migration", "of": {"ion": "Te", "charge": -2, "mechanism": "vacancy", "path": "the easiest"}, "method": {"name": "r²SCAN+rVV10 in a supercell, on paths from nudged elastic bands in the learned potential PET-MAD", "program": "The DFT code, with UPET 0.3.1 and ASE 3.30 for the paths", "known_error": "For doubly charged ions in crystals without moments we have compared only four barriers with measurements, which plain r²SCAN missed by 0.1 to 0.3 eV, three of them too low."}, "notes": ["The values leave out spin–orbit coupling.", "The remaining notes are on the crystal's structure and ground state.", "The gap in r²SCAN+rVV10 is typically 20 to 30% too narrow, by our tests.", "With spin–orbit coupling a gap in r²SCAN+rVV10 is usually too narrow, so it needn't be nearer the real one than the gap without."], "values": {"barrier_eV": null}, "structure": {"cell": {"a": 4.585, "c": 22.399}, "sites": [["Mg", "3a", 0, 0, 0], ["Cd", "3a", 0, 0, 0.4986], ["Te", "3a", 0, 0, 0.3725], ["Te", "3a", 0, 0, 0.8755]], "relaxed_in": "r²SCAN+rVV10", "starting_structure": "a calculated one from the Alexandria database"}, "ground_state": {"method": "r²SCAN+rVV10", "program": "dft", "energy_above_hull_meV_per_atom": 2, "magnetic_order": "none"}, "notes_on_the_results": {"notes": ["No barrier is given, since with the charge of Te as a simple ion, the vacancy's supercell has no gap left, so either that isn't its charge or the supercell is too small.", "The search ran in the learned potential PET-MAD, in a supercell of 64 atoms that repeats every 13.0 Å, with the crystal's lattice held. The vacancy is made by removing Te²⁻, against a uniform background charge.", "As the potential relaxes it in this supercell, without DFT, the vacancy is lowest at Te2. It is 0.73 eV higher at Te1 (1 atom of Cd has moved 1.3 Å).", "Energies are counted from the vacancy's lowest form, and the potential's values, in the same supercell, are in brackets. Those values and all of the potential's other figures below come from structures that the potential relaxed and DFT didn't. The vacancy's hop calculated in r²SCAN+rVV10 is one from Te2 to Te2, of 4.58 Å along a, with its saddle at −1.31 eV (1.74).", "For the saddle at −1.31 eV, DFT's energy is that of a structure which the potential relaxed and DFT didn't. The potential's own energies, on structures that it relaxed and DFT didn't, give 1.74 eV in this supercell. DFT has no energy for the saddle that limits the path, so none of its figures counts as a value.", "In the supercell the potential has 1.74 eV for the saddle that limits its own easiest path, and on the same structures, with no atom moved, a second potential, PET-OMat, has 1.73 eV."]}, "run_times": {"this_property": ["The learned potential PET-MAD, relaxations and nudged elastic bands for a vacancy's hops, then single points of the smaller cell in PET-OMat (63 atoms, at least 5 paths, minima and saddles relaxed again with 255 atoms): 8.9 min on 16 vCPUs (AMD EPYC).", "The learned potential PET-MAD, finite-difference Hessian to precondition DFT's steps, 2 runs (63 atoms): 67 to 68 s each on 4 vCPUs (AMD EPYC).", "r²SCAN+rVV10 single point, 3 runs (63 atoms, 1 k-point, charged cell): 16 to 23 s each on 16 vCPUs (AMD EPYC), summing to 56 s.", "Together these used 2.8 vCPU-hours."]}}